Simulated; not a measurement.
{"formula": "SrAu2Al4", "space_group": "Pnma", "property": "Bader charges", "method": {"name": "r²SCAN, with Bader's analysis of the density", "program": "our DFT code", "known_error": "In our tests on over 100 crystals, our DFT code's and VASP's mean charges of an element differed by 0.01 e in the median, and by about 0.3 e at most, in perchlorates, where our DFT code's match a calculation with all the electrons."}, "notes": ["Sites are numbered by element in the order of the structure's list, and are given only where an element's atoms differ by 0.05 e or more.", "A Bader charge is not an oxidation state: in a salt it's usually smaller, and in an alloy it also counts how the atoms share the space.", "Our own script averages the atoms' charges, and gives any maximum of the density on a bond between two like atoms of a non-metal or metalloid to those atoms.", "Electrons between the atoms, as in an electride, count as an atom's unless the density has a maximum there.", "The values leave out spin–orbit coupling."], "structure": {"cell": {"a": 17.598, "b": 4.28, "c": 7.422}, "sites": [["Sr", "4c", 0.1143, 0.25, 0.01], ["Au", "4c", 0.2371, 0.25, 0.535], ["Au", "4c", 0.4606, 0.25, 0.8224], ["Al", "4c", 0.0948, 0.25, 0.4954], ["Al", "4c", 0.3016, 0.25, 0.2209], ["Al", "4c", 0.3087, 0.25, 0.8395], ["Al", "4c", 0.4576, 0.25, 0.2083]], "relaxed_in": "r²SCAN", "starting_structure": "a calculated one from the Alexandria database"}, "values": {"mean_charges_e": {"Sr": 1.38, "Au": -3.24, "Al": 1.27}, "charges_of_unlike_sites_e": {"Au1": -3.52, "Au2": -2.95, "Al1": 1.54, "Al2": 1.26, "Al3": 1.63, "Al4": 0.66}, "mean_basin_volumes_Å3": {"Sr": 19.4, "Au": 36.6, "Al": 11.8}}, "ground_state": {"method": "r²SCAN", "program": "our DFT code", "energy_above_hull_meV_per_atom": 9, "magnetic_order": "none"}, "run_times": {"this_property": ["Our DFT code, r²SCAN single point with Bader charges (28 atoms, 160 k-points): 51 s on 16 vCPUs (Intel Xeon)."]}}